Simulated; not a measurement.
{"formula": "RbKLiAlF6", "space_group": "R-3m", "property": "effective masses", "method": {"name": "r²SCAN without spin–orbit coupling or phonons, as the bare bands' conductivity masses, averaged over each edge's carriers at 300 K", "program": "The DFT code and BoltzTraP2 26.3.1", "known_error": "We have no test on bands as narrow as its holes', whose masses depend strongly on the functional, and whose real carriers often hop as small polarons, while in our tests the electrons' masses of 12 semiconductors were 8% off HSE06's."}, "notes": ["A carrier's mass is the harmonic mean over directions.", "The distance to the next band is the least at one k-point, among the states within 0.1 eV of the edge.", "A density-of-states mass gives the effective density of states at 300 K, and can lie under the conductivity mass where a band isn't parabolic.", "Values are capped at 50 mₑ. A heavier mass is only rough, and the interpolation's noise can make it far too light.", "The remaining notes are on the crystal's structure and ground state.", "The gap of a halide in r²SCAN is typically 25 to 35% too narrow, by our tests."], "values": {"electron_mass_mₑ": 0.54, "electron_masses_by_direction_mₑ": {"in the ab plane": 0.55, "along c": 0.54}, "electron_density_of_states_mass_mₑ": 0.54, "effective_density_of_conduction_states_at_300_K_per_cm3": 9.9e+18, "conduction_bottom_at": "Γ", "distance_to_the_next_conduction_band_eV": 1.77, "hole_mass_mₑ": 10, "hole_masses_by_direction_mₑ": {"in the ab plane": 7.3, "along c": "over 50"}, "hole_density_of_states_mass_mₑ": 7.2, "effective_density_of_valence_states_at_300_K_per_cm3": 4.9e+20, "valence_top_at": "Γ", "distance_to_the_next_valence_band_eV": 0.04}, "structure": {"cell": {"a": 5.693, "c": 27.683}, "sites": [["Rb", "6c", 0, 0, 0.2176], ["K", "6c", 0, 0, 0.3718], ["Li", "6c", 0, 0, 0.0963], ["Al", "3a", 0, 0, 0], ["Al", "3b", 0, 0, 0.5], ["F", "18h", 0.1467, 0.8533, 0.9611], ["F", "18h", 0.1518, 0.8482, 0.5378]], "relaxed_in": "r²SCAN", "starting_structure": "a calculated one from the Open Quantum Materials Database"}, "ground_state": {"method": "r²SCAN", "program": "dft", "energy_above_hull_meV_per_atom": 4, "magnetic_order": "none"}, "notes_on_the_results": {"notes": ["Holes, whose edge lies at Γ: 7.30 mₑ in the ab plane and 57 along c, with a harmonic mean of 10.3. Their density-of-states mass, with all bands and valleys, is 7.21 mₑ. At the edge's own wavevector, the next band lies 0.12 eV lower. Among the states within 0.1 eV of the edge, that vertical distance falls to about 0.04 eV."]}, "run_times": {"this_property": ["r²SCAN single point with band energies (20 atoms, 32 k-points, bands at 32 k-points): 15 s on 4 vCPUs (Intel Xeon).", "r²SCAN single point with band energies, 4 runs (20 atoms, 32 k-points): from 9 s (bands at 56 k-points) to 36 s (bands at 320 k-points) on 16 vCPUs (Intel Xeon), summing to 99 s.", "BoltzTraP2, band interpolation and Boltzmann transport (20 atoms, 10 bands, 178 irreducible k-points): 6 s on 4 vCPUs (AMD EPYC).", "Together these used 28 vCPU-minutes."]}}